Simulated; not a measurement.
{"property": "XPS core-level shifts at a defect", "host": "zinc-blende InP", "formula": "InP", "space_group": "F-43m", "defect": "Os on a site of In", "symbol": "Os_In(+1)", "charge": 1, "series": ["Core-level shifts of the host's atoms around a guest on a site of In in zinc-blende InP"], "method": "Every value is calculated by DFT, and not measured, in the plane-wave PAW program VASP 6.6.1. The cell has 216 sites, on a lattice from r²SCAN in our DFT code, with one mean-value k-point, a cutoff of 320 eV and the PAW files In, Os_pv and P_GW. The In that gets a hole has In_d instead, whose d shell is in the valence, both with the hole and without, but not in the relaxation or the table of atoms. The start is the lowest state of this charge in an earlier search of many sites, shapes and spins, in r²SCAN and HSE06. Its relaxation is in the meta-GGA r²SCAN, as a closed shell. That state's bonds, charges and core levels are used to choose at most three atoms, within 5.5 Å of the defect. On that structure, r²SCAN, the screened hybrid HSE06 and the GGA PBEsol give each one's binding energy as the difference of two total energies (ΔSCF), without and with a whole core hole. Its electron leaves the cell, the valence electrons relax, and the atoms and the other core electrons are held. The hole has no spin, and there is no spin–orbit coupling. Such an energy holds a constant of the PAW file, so only its shift is given, from a reference in the same supercell. Our own code aligns each cell with the perfect one by its far atoms' core levels, and takes out the potential of a charged defect's images, as Kumagai and Oba's point charges (Phys. Rev. B 89, 195205) in the crystal's calculated static permittivity. Bader charges are from critic2, with the smooth valence density summed in the whole density's basins, so they can differ from all-electron ones. The warm-ups start from neutral atoms' density, which in a charged cell draws a harmless warning from VASP's mixer (BRMIX).", "definitions": "A positive shift is to a higher binding energy. It's that between two peaks of one sample, with one Fermi level, in the limit of few defects. A defect that moves the Fermi level also moves all the peaks together, which isn't counted. A charged defect's own potential is counted, with no screening by free carriers or by a nearby defect of the other sign. The initial-state part is from the Kohn–Sham core level in the ground state, and the screening part is the rest, which is negative where the electrons screen the hole better than at the reference. The final state is the one that an SCF with a closed shell reached, and there are no satellites, widths or intensities. Few atoms lie beside a dilute defect, so a shift doesn't show that its peak could be seen. A small v is a vacancy.", "lab_check": "This method missed its lab check, whose mark was a mean miss of 25%. On 36 shifts of a host's atom with one or two known bonds changed, r²SCAN's mean miss was 0.63 eV, or 56% of the measured shifts' mean size (59% in HSE06 and 52% in PBEsol). Of the 34 that were measured at 0.3 eV or more, it gave 33 the right sign and 1 almost no shift, but it gave the smaller shift of Si–H in silicon the wrong sign. All are lines of O, C, Si, Ge or As, so no metal's line was checked, and none was measured at a lone defect in a bulk crystal. They are of the same bond at a surface, at an interface or in a film, where its strain, screening and charge differ. Our shift was too large in 13 of the 14 where our defect was charged (mostly O–H), and too small in 15 of the 22 where it was neutral. On 6 shifts between two forms of a guest, mostly in heavily doped or implanted samples, r²SCAN's mean miss was 2.55 eV (89%), with every sign right. Most of that miss is from two shifts in SiO₂ between forms of opposite charge, which it made about 2.5 times too large.", "known_error": "In our tests in r²SCAN, a cell about twice as large moved 35 shifts at 16 charged defects by a mean 0.02 eV (1.5% of their mean size) and at most 0.08, and 12 shifts at 6 neutral ones by a mean 0.04 eV (6%) and at most 0.15, at a deep defect in silicon. A cutoff of 600 eV with harder PAW files for the light elements moved 20 shifts by a mean 0.01 eV (0.7%). Like atoms' core levels in the perfect cells differ by up to 0.04 eV, and mostly by under 0.01, so a shift of under 0.1 eV means little. Searching 47 defects again, with three times the random moves, found a state that was over 0.1 eV lower at 5 of their 154 stable charges (3%), all in oxides.", "notes": ["Os's own line isn't given, as this defect is the reference for Os's other forms in this crystal.", "With one k-point, atoms that should be alike beside a deep defect in silicon can differ in their places and shifts, and the most shifted of them is the one given. This host's narrow gap probably gives it the same error.", "In our tests on a few gas molecules, the frozen core of this PAW file for P made P 2p shifts about 8% larger than all-electron ΔSCF's in PySCF."], "lines": [{"line": "P 2p", "atom": "P2", "which": "the P whose bonds the defect changes most, or one of several such, which is on or near a site of its own, 2.3 Å from the nearest part of the defect", "neighbours_in_r²SCAN": "1 Os at 2.27 Å and 3 In at 2.64 Å", "Bader_charge_in_r²SCAN_e": -0.55, "against": "the line of P in the perfect crystal", "shift_eV": {"r²SCAN": 0.66, "HSE06": 0.68, "PBEsol": 0.59}, "agreement_between_methods": "The three methods agree on the sign. They span 0.09 eV, or 14% of their mean size.", "parts_in_r²SCAN_eV": {"initial_state": 0.74, "screening": -0.08}, "alignment_and_images_included_in_r²SCAN_eV": 0.14, "reference_sites_in_r²SCAN": [{"neighbours": "4 In at 2.56 Å", "Bader_charge_e": -0.82}]}, {"line": "In 3d", "atom": "In7", "which": "of the In at and around the defect, the one with the largest initial-state shift, which is on or near a site of its own, 4.1 Å from the nearest part of the defect", "neighbours_in_r²SCAN": "4 P at 2.55 to 2.64 Å", "Bader_charge_in_r²SCAN_e": 0.81, "against": "the line of In in the perfect crystal", "shift_eV": {"r²SCAN": 0.17, "HSE06": 0.19, "PBEsol": 0.13}, "agreement_between_methods": "The three methods agree on the sign. They span 0.06 eV, or 37% of their mean size.", "parts_in_r²SCAN_eV": {"initial_state": 0.24, "screening": -0.07}, "alignment_and_images_included_in_r²SCAN_eV": 0.14, "reference_sites_in_r²SCAN": [{"neighbours": "4 P at 2.56 Å", "Bader_charge_e": 0.82}]}], "structure_in_r²SCAN": {"shape": "One Os lies on a 4-fold site of In, with 4 P at 2.27 to 2.28 Å.", "largest_force_eV_per_Å": 0.03, "triplet_above_the_closed_shell_at_this_structure_and_k_point_eV": 0.94, "nearest_and_most_shifted_atoms": {"columns": "atom, x, y and z (Å from the defect's middle), Bader charge (e), and initial-state shift (eV; In 3d and P 2p) from its own site in the perfect crystal, or for one of the defect's own atoms from its reference. The initial-state shifts of In are rough here, with the d shell frozen, which has moved them by up to 0.6 eV, or more than their size", "rows": ["Os1 0.000 0.000 0.000 +0.02 –", "P2 1.309 -1.309 -1.321 -0.55 +0.74", "P3 -1.321 -1.310 1.309 -0.55 +0.73", "P4 1.310 1.321 1.309 -0.55 +0.73", "P5 -1.313 1.314 -1.313 -0.55 +0.73", "In6 0.017 -2.916 2.915 +0.81 +0.28", "In7 2.916 -2.916 0.016 +0.81 +0.28", "In8 2.917 -0.018 2.916 +0.81 +0.28", "In9 -2.926 0.028 2.916 +0.81 +0.27", "In10 -0.027 2.926 2.916 +0.81 +0.27", "In11 -2.926 -2.916 -0.029 +0.81 +0.27", "In12 2.917 2.926 -0.028 +0.81 +0.27", "In13 -0.028 -2.916 -2.927 +0.81 +0.27", "In14 2.917 0.028 -2.926 +0.81 +0.27", "In15 0.019 2.923 -2.923 +0.81 +0.27", "In16 -2.923 -0.019 -2.923 +0.81 +0.27"]}, "primitive_cell_Å": ["2.9534 -2.9534 0.0000", "-2.9534 0.0000 -2.9533", "2.9534 2.9534 0.0000"], "supercell_matrix": [[-3, -6, -3], [-3, 0, 3], [-3, 0, -3]], "nearest_image_Å": 17.7}, "run_times": ["r²SCAN relaxation in VASP, with core levels and a triplet's single point (216 atoms): 2,200 s on 16 vCPUs (AMD EPYC).", "r²SCAN relaxation of the perfect cell in VASP, with core levels (216 atoms): 286 s on 16 vCPUs (Intel Xeon).", "r²SCAN single point in VASP, and its Bader charges in critic2, 2 runs (216 atoms): 418 to 446 s each on 16 vCPUs (AMD EPYC).", "r²SCAN single points without a core hole and with each, in VASP, from a semilocal warm-up, 4 runs (216 atoms): 763 to 1,802 s each on 16 vCPUs (AMD EPYC).", "HSE06 single point without a core hole, in VASP, from a semilocal warm-up, 4 runs (216 atoms): 2,035 to 2,700 s each on 16 vCPUs (AMD EPYC).", "HSE06 single point with a core hole, in VASP, from a semilocal warm-up, 4 runs (216 atoms): 1,906 to 2,738 s each on 16 vCPUs (AMD EPYC).", "PBEsol single points without a core hole and with each, in VASP, from a semilocal warm-up, 4 runs (216 atoms): 291 to 674 s each on 16 vCPUs (AMD EPYC).", "PBEsol single point without a core hole, in VASP, from a semilocal warm-up (216 atoms): 126 s on 16 vCPUs (Intel Xeon)."]}